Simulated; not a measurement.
{"formula": "Ba2AgTaO6", "space_group": "Fm-3m", "property": "Bader charges", "method": {"name": "r²SCAN, with Bader's analysis of the density", "program": "our DFT code", "known_error": "In our tests on over 100 crystals, our DFT code's and VASP's mean charges of an element differed by 0.01 e in the median, and by about 0.3 e at most, in perchlorates, where our DFT code's match a calculation with all the electrons."}, "notes": ["A Bader charge is not an oxidation state: in a salt it's usually smaller, and in an alloy it also counts how the atoms share the space.", "Our own script averages the atoms' charges, and gives any maximum of the density on a bond between two like atoms of a non-metal or metalloid to those atoms.", "The values leave out spin–orbit coupling.", "The remaining notes are on the crystal's structure and ground state.", "r²SCAN can choose the wrong magnetic order, or give one to a crystal that really has none."], "caution": "The crystal's structure or ground state is in some doubt; see the notes after the results.", "values": {"mean_charges_e": {"Ag": 1.25, "Ba": 1.61, "Ta": 2.92, "O": -1.23}, "mean_basin_volumes_Å3": {"Ag": 12.5, "Ba": 22.0, "Ta": 8.8, "O": 12.8}}, "structure": {"cell": {"a": 8.287}, "sites": [["Ag", "4a", 0, 0, 0], ["Ba", "8c", 0.25, 0.25, 0.25], ["Ta", "4b", 0.5, 0.5, 0.5], ["O", "24e", 0.2615, 0, 0]], "relaxed_in": "r²SCAN", "starting_structure": "a calculated one from the Alexandria database"}, "ground_state": {"method": "r²SCAN", "program": "our DFT code", "energy_above_hull_meV_per_atom": 59, "magnetic_order": "antiferromagnetic"}, "notes_on_the_results": {"notes": ["The remaining notes are on the crystal's structure and ground state.", "Without a U, the gap in r²SCAN of a compound with moments on an open d shell can be several times too narrow."]}, "run_times": {"this_property": ["Our DFT code, r²SCAN single point with Bader charges (20 atoms, 196 k-points, spin-polarised): 26 s on 16 vCPUs (AMD EPYC)."]}}